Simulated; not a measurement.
{"series": "CHC(O)O* → CO2* + CH*, on the clean faces of conductors", "what_changes": "the face", "about": "These values are gathered from the members' own records, and the series may have further members that aren't given here. A pair of members is compared in the methods that have both. The methods disagree on it if two put it in opposite orders, each by more than any stated margin, and it's otherwise too close to tell if one is within that margin. Signs are counted likewise. A percentage is null where the mean size is within the margin. Agreement between methods doesn't show that they're right.", "quantities": [{"quantity": "the reaction's energy, in eV", "methods_and_checks": ["Plane-wave PAW DFT. rev-vdW-DF2 made the structures and vibrations, from starts that learned potentials proposed, and r²SCAN+rVV10, optB88-vdW and RPBE are single points on those structures. optB88-vdW is close kin to rev-vdW-DF2, so their agreement shows little, and RPBE has no dispersion, so it binds large fragments too weakly. A star marks what is adsorbed. Each fragment is alone in its cell on a clean face, where a film that grows is crowded and rough. Energies are electronic, with no zero-point energy unless they say so. Against 9 binding energies of H, O and small molecules on Ru, Rh and Ir, derived from measurements, the mean absolute error was 0.33 eV (29% of the mean size) in rev-vdW-DF2, 0.49 (43%) in r²SCAN+rVV10, 0.33 (29%) in optB88-vdW and 0.29 (25%) in RPBE. In rev-vdW-DF2, all of them were too strong. RPBE's error is mostly that of NH₃ and two alkanes, which it binds too weakly or not at all. In rev-vdW-DF2, 7 differences between them of over 0.2 eV (0.61 on average) were 25% off, and 100% had the right sign. So rev-vdW-DF2 missed our pass mark (0.2 eV and 25%, with differences under 50% off and 85% right in sign). Trends between faces are barely tested. No measured case had a halogen, a precursor or a large ligand, or was on Mo or a compound."], "members": [{"member": "Cu(111)", "rev-vdW-DF2": 0.04, "r²SCAN+rVV10": 0.25, "optB88-vdW": 0.0, "RPBE": -0.48}, {"member": "Ir(111)", "rev-vdW-DF2": -0.68, "r²SCAN+rVV10": -0.68, "optB88-vdW": -0.7, "RPBE": -1.05}, {"member": "Pt(111)", "rev-vdW-DF2": -1.06, "r²SCAN+rVV10": -1.09, "optB88-vdW": -1.09, "RPBE": -1.43}, {"member": "Rh(111)", "rev-vdW-DF2": -0.69, "r²SCAN+rVV10": -0.69, "optB88-vdW": -0.7, "RPBE": -1.02}, {"member": "Rh(211)", "rev-vdW-DF2": -0.66, "r²SCAN+rVV10": -0.81, "optB88-vdW": -0.51, "RPBE": -0.49}, {"member": "Ru(10-11)", "rev-vdW-DF2": -1.01, "r²SCAN+rVV10": -1.2, "optB88-vdW": -0.84, "RPBE": -0.7}], "agreement": {"margin": 0.05, "all methods but RPBE": {"on_each_member's_sign": {"agree": 5, "disagree": 0, "too_close_to_tell": 1}, "on_each_pair's_order": {"agree": 11, "disagree": 3, "too_close_to_tell": 1}}, "all methods": {"on_each_member's_sign": {"agree": 5, "disagree": 1}, "on_each_pair's_order": {"agree": 8, "disagree": 5, "too_close_to_tell": 2}}, "r²SCAN+rVV10 against rev-vdW-DF2": {"on_each_member's_sign": {"agree": 5, "disagree": 0, "too_close_to_tell": 1}, "on_each_pair's_order": {"agree": 11, "disagree": 0, "too_close_to_tell": 4}, "mean_difference": -0.0267, "mean_absolute_difference_as_percent_of_the_mean_size": 14.0, "mean_absolute_difference_in_changes_between_members_as_percent_of_their_mean_size": 37.8}, "optB88-vdW against rev-vdW-DF2": {"on_each_member's_sign": {"agree": 5, "disagree": 0, "too_close_to_tell": 1}, "on_each_pair's_order": {"agree": 11, "disagree": 0, "too_close_to_tell": 4}, "mean_difference": 0.0367, "mean_absolute_difference_as_percent_of_the_mean_size": 10.1, "mean_absolute_difference_in_changes_between_members_as_percent_of_their_mean_size": 24.4}, "RPBE against rev-vdW-DF2": {"on_each_member's_sign": {"agree": 5, "disagree": 0, "too_close_to_tell": 1}, "on_each_pair's_order": {"agree": 8, "disagree": 2, "too_close_to_tell": 5}, "mean_difference": -0.185, "mean_absolute_difference_as_percent_of_the_mean_size": 50.0, "mean_absolute_difference_in_changes_between_members_as_percent_of_their_mean_size": 88.6}}}, {"quantity": "the barrier, as the rise from the reactants to the highest of them, the top and the products, in eV", "methods_and_checks": ["Plane-wave PAW DFT. rev-vdW-DF2 made the structures and vibrations, from starts that learned potentials proposed, and r²SCAN+rVV10, optB88-vdW and RPBE are single points on those structures. optB88-vdW is close kin to rev-vdW-DF2, so their agreement shows little, and RPBE has no dispersion, so it binds large fragments too weakly. A star marks what is adsorbed. Each fragment is alone in its cell on a clean face, where a film that grows is crowded and rough. Energies are electronic, with no zero-point energy unless they say so. Against 15 barriers of small molecules on Ru, Rh, Ir and NiAl, derived from measurements (three are those of functionals that match molecular beams, one of them RPBE), the mean absolute error was 0.41 eV (46% of the mean size) in rev-vdW-DF2, 0.50 (55%) in r²SCAN+rVV10, 0.35 (39%) in optB88-vdW and 0.16 (18%) in RPBE. On average rev-vdW-DF2 put the 7 from the gas 0.56 eV (77%) too low, the 5 splittings on the surface 0.29 eV (31%) too low and the 3 recombinations 0.28 eV (22%) too high. In rev-vdW-DF2, 29 differences between them of over 0.2 eV (0.87 on average) were 58% off, and 86% had the right sign. So rev-vdW-DF2 missed our pass mark (0.2 eV and 25%, with differences under 50% off and 85% right in sign). RPBE met it. Trends between faces are barely tested. No measured case had a halogen, a precursor or a large ligand, or was on Mo or a silicide."], "members": [{"member": "Cu(111)", "rev-vdW-DF2": 0.75, "r²SCAN+rVV10": 0.87, "optB88-vdW": 0.73, "RPBE": 0.6}, {"member": "Ir(111)", "rev-vdW-DF2": 0.59, "r²SCAN+rVV10": 0.59, "optB88-vdW": 0.65, "RPBE": 0.65}, {"member": "Pt(111)", "rev-vdW-DF2": 0.7, "r²SCAN+rVV10": 0.71, "optB88-vdW": 0.73, "RPBE": 0.73}, {"member": "Rh(111)", "rev-vdW-DF2": 0.37, "r²SCAN+rVV10": 0.36, "optB88-vdW": 0.42, "RPBE": 0.46}, {"member": "Rh(211)", "rev-vdW-DF2": 0.69, "r²SCAN+rVV10": 0.69, "optB88-vdW": 0.79, "RPBE": 0.79}, {"member": "Ru(10-11)", "rev-vdW-DF2": 0.58, "r²SCAN+rVV10": 0.54, "optB88-vdW": 0.69, "RPBE": 0.8}], "agreement": {"margin": 0.05, "all methods but RPBE": {"on_each_member's_sign": {"agree": 6, "disagree": 0}, "on_each_pair's_order": {"agree": 9, "disagree": 1, "too_close_to_tell": 5}}, "all methods": {"on_each_member's_sign": {"agree": 6, "disagree": 0}, "on_each_pair's_order": {"agree": 7, "disagree": 4, "too_close_to_tell": 4}}, "r²SCAN+rVV10 against rev-vdW-DF2": {"on_each_member's_sign": {"agree": 6, "disagree": 0}, "on_each_pair's_order": {"agree": 12, "disagree": 0, "too_close_to_tell": 3}, "mean_difference": 0.0133, "mean_absolute_difference_as_percent_of_the_mean_size": 4.9, "mean_absolute_difference_in_changes_between_members_as_percent_of_their_mean_size": 36.4}, "optB88-vdW against rev-vdW-DF2": {"on_each_member's_sign": {"agree": 6, "disagree": 0}, "on_each_pair's_order": {"agree": 9, "disagree": 1, "too_close_to_tell": 5}, "mean_difference": 0.055, "mean_absolute_difference_as_percent_of_the_mean_size": 10.1, "mean_absolute_difference_in_changes_between_members_as_percent_of_their_mean_size": 36.9}, "RPBE against rev-vdW-DF2": {"on_each_member's_sign": {"agree": 6, "disagree": 0}, "on_each_pair's_order": {"agree": 7, "disagree": 3, "too_close_to_tell": 5}, "mean_difference": 0.0583, "mean_absolute_difference_as_percent_of_the_mean_size": 17.7, "mean_absolute_difference_in_changes_between_members_as_percent_of_their_mean_size": 88.6}}}]}